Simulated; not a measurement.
{"formula": "Sr2MgTeO6", "space_group": "C2/m", "property": "band gap under pressure", "method": {"name": "r²SCAN, from cells of slightly less and more volume with the shape and atoms relaxed, at 0 K", "program": "dft", "known_error": "In our tests of r²SCAN on nine mostly stiff crystals without moments, the gap's dE/d ln V was on average 1.0 eV from the measured one and its dE/dP 7 meV per GPa, though a soft crystal's error per GPa can be many times that."}, "notes": ["The slopes leave out spin–orbit coupling, which can change them.", "The remaining notes are on the crystal's structure and ground state.", "The gap in r²SCAN is typically 20 to 30% too narrow, by our tests."], "caution": "Some of these results are doubtful; see the notes after them.", "structure": {"cell": {"a": 9.694, "b": 5.596, "c": 5.63, "beta": 125.43}, "sites": [["Sr", "4i", 0.2499, 0, 0.7481], ["Mg", "2a", 0, 0, 0], ["Te", "2d", 0, 0.5, 0.5], ["O", "4i", 0.2594, 0, 0.2133], ["O", "8j", 0.024, 0.2584, 0.2842]], "relaxed_in": "r²SCAN", "starting_structure": "a calculated one from the Materials Project"}, "values": {"gap_slope_with_pressure_meV_per_GPa": 60.6, "gap_slope_with_log_volume_eV": -8.14, "least_direct_gap_slope_with_log_volume_eV": -8.13, "hydrostatic_bulk_modulus_GPa": 134}, "ground_state": {"method": "r²SCAN", "program": "dft", "energy_above_hull_meV_per_atom": 0, "band_gap_eV": 3.53, "band_gap_with_spin_orbit_eV": 3.54, "magnetic_order": "none"}, "notes_on_the_results": {"notes": ["With 2% less and more volume (steps of 0.02 in ln V), and the shape and atoms relaxed, the pressure changes by +2.81 and −2.56 GPa, which is a bulk modulus of 134 GPa. Each 1% of volume changes a by 0.33%, b by 0.34% and c by 0.32%, and the angles too.", "The r²SCAN gap changes by +166 meV when squeezed and by −160 meV when stretched, so dE/d ln V is −8.14 eV and dE/dP is 60.6 meV per GPa.", "The gap stays direct, so the least direct gap has nearly the same slope.", "Its elastic constants didn't settle whether the structure is mechanically stable, and these results are for it with its symmetry kept."]}, "run_times": {"this_property": ["r²SCAN relaxation in a fixed cell, 7 runs (10 atoms, 300 k-points): from 6 s (1 step) to 15 s (3 steps) on 16 vCPUs (AMD EPYC), summing to 71 s.", "r²SCAN single point with band energies, 3 runs (10 atoms, 4×4×4 k-mesh): from 11 s (bands at 66 k-points) to 11 s (bands at 74 k-points) on 4 vCPUs (AMD EPYC), summing to 33 s.", "Together these used 21 vCPU-minutes."]}}